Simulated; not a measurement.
{"formula": "BiCuNiS3", "space_group": "P2_12_12_1", "property": "elastic stiffness", "method": {"name": "r²SCAN, from the stresses under strains of about 1% with the atoms relaxed, at 0 K", "program": "dft", "known_error": "In our tests of r²SCAN on semiconductors and insulators without moments, the bulk modulus was typically 6% from the measured one (167 crystals), and the shear modulus 4%, mostly too high (57)."}, "notes": ["The constants are the independent ones, in Voigt's notation, with x along a and y in the plane of a and b.", "The first three moduli are a polycrystal's, as Hill's means of Reuss's and Voigt's bounds, and they give the sound speeds and the Debye temperature. The hydrostatic bulk modulus is a single crystal's, in the limit of zero pressure. The minimum conductivity is Cahill's estimate of what vibrations alone would carry in the same solid fully disordered, at high temperature, and isn't the crystal's.", "An elastically stable crystal can still have unstable vibrations.", "The values leave out spin–orbit coupling.", "The remaining notes are on the crystal's structure and ground state.", "r²SCAN puts Cu's and Ag's filled d levels too high, so such a compound's gap is typically 0.6 to 1.1 eV too narrow, and can close."], "caution": "The crystal's structure or ground state is in some doubt; see the notes after the results.", "structure": {"cell": {"a": 4.906, "b": 7.554, "c": 12.365}, "sites": [["Bi", "4a", 0.0765, 0.1217, 0.1333], ["Cu", "4a", 0.0185, 0.1205, 0.4371], ["Ni", "4a", 0.0046, 0.6302, 0.7494], ["S", "4a", 0.2147, 0.3791, 0.7035], ["S", "4a", 0.222, 0.6348, 0.9069], ["S", "4a", 0.2236, 0.1242, 0.9067]], "relaxed_in": "r²SCAN", "starting_structure": "a calculated one from the Open Quantum Materials Database"}, "values": {"bulk_modulus_GPa": 61.1, "shear_modulus_GPa": 24.9, "young_modulus_GPa": 65.9, "poisson_ratio": 0.32, "elastically_stable": true, "elastic_constants_GPa": {"C11": 71.4, "C12": 42.4, "C13": 54.3, "C22": 100, "C23": 47.4, "C33": 100, "C44": 18.9, "C55": 36.2, "C66": 35.0}, "density_g_per_cm3": 6.19, "hydrostatic_bulk_modulus_GPa": 60.1, "bulk_modulus_bounds_GPa": [60.1, 62.2], "shear_modulus_bounds_GPa": [23.4, 26.5], "universal_anisotropy_index": 0.71, "bulk_over_shear_modulus": 2.45, "young_moduli_along_x_y_z_GPa": [38.4, 71.0, 55.7], "linear_compressibilities_along_x_y_z_per_TPa": [8.98, 4.85, 2.82], "longitudinal_sound_speed_km_per_s": 3.9, "transverse_sound_speed_km_per_s": 2.01, "mean_sound_speed_km_per_s": 2.25, "debye_temperature_K": 250, "minimum_lattice_thermal_conductivity_W_per_m_K": 0.62}, "measured": ["Measured: density 6.07 g/cm³ (mückeite)."], "ground_state": {"method": "r²SCAN", "program": "dft", "energy_above_hull_meV_per_atom": 0, "magnetic_order": "none"}, "notes_on_the_results": {"notes": ["The remaining notes are on the crystal's structure and ground state.", "The ground state's band edges weren't searched for again with spin–orbit coupling, so its gap with that may be too wide."]}, "run_times": {"this_property": ["r²SCAN relaxation in a fixed cell for the elastic constants, 7 runs (24 atoms, 126 k-points): from 49 s (4 steps) to 1.9 min (5 steps) on 16 vCPUs (AMD EPYC), summing to 11 min.", "r²SCAN single point for the elastic constants (24 atoms, 126 k-points): 19 s on 16 vCPUs (AMD EPYC).", "Together these used 3.0 vCPU-hours."]}}